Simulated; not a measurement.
{"formula": "C8H7BaNO5", "space_group": "P-1", "property": "effective masses", "method": {"name": "r²SCAN+rVV10 without spin–orbit coupling or phonons, as the bare bands' conductivity masses, averaged over each edge's carriers at 300 K", "program": "The DFT code and BoltzTraP2 26.3.1", "known_error": "We have no test on bands as narrow as its holes', whose masses depend strongly on the functional, and whose real carriers often hop as small polarons, while in our tests the electrons' masses of 12 semiconductors were 8% off HSE06's."}, "notes": ["A carrier's mass is the harmonic mean over directions.", "The distance to the next band is the least at one k-point, among the states within 0.1 eV of the edge.", "A density-of-states mass gives the effective density of states at 300 K, and can lie under the conductivity mass where a band isn't parabolic.", "Coordinates of k are in the reciprocal axes of the conventional cell.", "The remaining notes are on the crystal's structure and ground state.", "The gap in r²SCAN+rVV10 is typically 20 to 30% too narrow, by our tests."], "structure": {"cell": {"a": 7.531, "b": 7.895, "c": 8.303, "alpha": 79.67, "beta": 65.43, "gamma": 84.99}, "sites": [["Ba", "2i", 0.0456, 0.1001, 0.2136], ["C", "2i", 0.2032, 0.7262, 0.3374], ["C", "2i", 0.2418, 0.4801, 0.5582], ["C", "2i", 0.2542, 0.2337, 0.792], ["C", "2i", 0.2578, 0.5427, 0.3851], ["C", "2i", 0.2818, 0.3071, 0.6038], ["C", "2i", 0.3246, 0.435, 0.2552], ["C", "2i", 0.344, 0.1989, 0.4748], ["C", "2i", 0.3744, 0.2631, 0.2971], ["O", "2i", 0.1449, 0.8236, 0.4555], ["O", "2i", 0.1743, 0.6667, 0.9074], ["O", "2i", 0.2151, 0.0737, 0.8433], ["O", "2i", 0.2164, 0.778, 0.1795], ["O", "2i", 0.2681, 0.3279, 0.8927], ["N", "2i", 0.4387, 0.154, 0.1686], ["H", "2i", 0.21, 0.545, 0.9001], ["H", "2i", 0.1965, 0.5653, 0.6567], ["H", "2i", 0.1906, 0.6926, 1.0113], ["H", "2i", 0.3425, 0.4855, 0.1192], ["H", "2i", 0.3731, 0.0637, 0.5108], ["H", "2i", 0.4674, 0.94, 0.8125], ["H", "2i", 0.4987, 0.7835, 0.9594]], "relaxed_in": "r²SCAN+rVV10", "starting_structure": "a measured one from the Crystallography Open Database"}, "values": {"electron_mass_mₑ": 2.7, "electron_masses_by_direction_mₑ": {"at 18° from b": 1.8, "at 11° from c": 2.0, "at 18° from the normal to the bc plane": 17}, "electron_mass_within_layers_mₑ": 2.0, "electron_density_of_states_mass_mₑ": 3.5, "effective_density_of_conduction_states_at_300_K_per_cm3": 1.7e+20, "conduction_bottom_at": "zone-boundary point k = (0, 0, 0.5)", "distance_to_the_next_conduction_band_eV": 0.1, "hole_mass_mₑ": 24, "hole_masses_by_direction_mₑ": {"at 11° from [011]": 14, "at 25° from [11−1]": 31, "at 8° from [1−11]": 46}, "hole_mass_within_layers_mₑ": 22, "hole_density_of_states_mass_mₑ": 16, "effective_density_of_valence_states_at_300_K_per_cm3": 1.6e+21, "valence_top_at": "near k = (0.38, 0.38, 0.53)", "distance_to_the_next_valence_band_eV": 0.01}, "ground_state": {"method": "r²SCAN+rVV10", "program": "dft", "energy_above_hull_meV_per_atom": 126, "magnetic_order": "none"}, "run_times": {"this_property": ["r²SCAN+rVV10 single point with band energies, 6 runs (44 atoms, 3×3×3 k-mesh): from 7 s (bands at 1 k-point) to 36 s (bands at 320 k-points) on 16 vCPUs (AMD EPYC), summing to 2.3 min.", "BoltzTraP2, band interpolation and Boltzmann transport (44 atoms, 4 bands, 336 irreducible k-points): 4 s on 4 vCPUs (AMD EPYC).", "Together these used 37 vCPU-minutes."]}}